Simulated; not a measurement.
{"formula": "Tb(SeO3)Cl", "space_group": "Pnma", "property": "lattice thermal conductivity", "of": {"temperature_K": 600}, "method": {"name": "the phonons' Boltzmann equation with three-phonon, four-phonon and isotope scattering, and wave-like tunnelling between branches, on forces from r²SCAN", "program": "Our DFT code, phono3py 4.13 and FourPhonon 1.3, with our own scripts for the force constants", "known_error": "In our tests near 300 K, some in PBEsol, crystals that were too anharmonic for this method or had imaginary modes came out at 0.3 to 4 times the measured value."}, "notes": ["The crystal is taken as perfectly ordered, and any mixing of its elements on one kind of site, as in a solid solution, would usually lower the conductivity, and greatly if their masses differ widely.", "An element's sites are numbered in the order in which the structure lists them.", "Wavevectors q are in the reciprocal axes of the conventional cell.", "Our tests of these vibrations against measurement had no crystal with a partly filled 4f shell in the core.", "The remaining notes are on the crystal's structure and ground state.", "Tb is calculated as trivalent, with its 4f electrons held in the core, so their moment and levels are left out. Its PAW file is pslibrary's, regenerated with an added f projector that was set by agreement with VASP.", "Tb's filled 4f level can really lie above the anions' bands, and narrow the gap greatly.", "The gap in r²SCAN is usually too narrow, unless a real 4f level lies inside it."], "caution": "Some of these results are doubtful; see the notes after them.", "structure": {"cell": {"a": 7.308, "b": 6.977, "c": 8.832}, "sites": [["Tb", "4c", 0.1046, 0.25, 0.0385], ["Se", "4c", 0.2117, 0.25, 0.6319], ["Cl", "4c", 0.4376, 0.25, 0.1841], ["O", "4c", 0.2507, 0.25, 0.8185], ["O", "8d", 0.1413, 0.5736, 0.069]], "relaxed_in": "r²SCAN", "starting_structure": "a calculated one from the Materials Project"}, "values": {"conductivity_W_per_m_K": null}, "ground_state": {"method": "r²SCAN", "program": "our DFT code", "energy_above_hull_meV_per_atom": 0, "magnetic_order_without_4f_moments": "none"}, "notes_on_the_results": {"notes": ["The conductivity isn't settled, since at 600 K the calculated widths of its phonons are on average 8.1% of their frequencies, and we trust this perturbation theory only up to 8%. Without four-phonon scattering, whose calculated rates are unsure once they are so high, the mean width would be 4.1%. The fitted force constants give no imaginary phonon.", "The solution itself came to 1.10 W/(m K), as a mean over directions. That and the figures below may be far off, and count as no values. In our tests, crystals that were too anharmonic mostly came out at 0.4 to 0.9 times their measured conductivities, but CuI at 4 times. The force constants were fitted to the forces in 58 randomly displaced supercells, with Born charges found by perturbation theory in our DFT code with r²SCAN.", "By direction, the solution came to 0.61 W/(m K) along a, 1.65 along b and 1.06 along c.", "The heat capacity is 2.06 MJ/(m³ K). In displacements as large as classical thermal motion's, the cubic forces are 23% of the harmonic ones. The strongest bonds set that figure, which says little of a loosely held atom. Over all the modes, most of which carry little heat, the phonons' widths are on average 8.1% of their frequencies, and would be 4.1% without four-phonon scattering. Four-phonon collisions make 34% of the scattering of those that carry the heat.", "Half of the heat is carried by phonons below 44 cm⁻¹, and nine tenths below 185, in a spectrum that reaches 904 and whose widest gap runs from 547 to 653. Half is carried by free paths of over 7.2 nm, in modes that hold 0.92% of the heat capacity. Half is carried by phonons that are faster than 2.2 km/s, and half by those that live longer than 2.9 ps. These medians follow whichever modes still carry the heat, so more scattering can raise them. Those figures are of the mean over directions. In the worst one, half of the heat is carried by modes that hold 0.28% of the heat capacity, and the carriers' velocities have a median component that way of 1.5 km/s, and their lifetimes a median of 3.8 ps. In the best, those are 0.57%, 2.3 km/s and 2.3 ps.", "By frequency, in steps of 100 cm⁻¹ from zero, the shares of the heat are 81, 10, 2, 1, 1 and 1%, with 5% above 600. By branch, counted from the lowest at each wavevector, the first 6 carry 17, 27, 22, 7, 1 and 1%, and the other 66 together 25%.", "These are the 8 modes with the largest shares of the heat on this mesh of 245 wavevectors, each with its number of equivalent wavevectors, its frequency, speed and lifetime, and their joint share: branch 2 at q = (0, 1/7, 0), ×2, 14 cm⁻¹, 2.0 km/s, 53 ps, 3.8%; branch 3 at q = (1/7, 1/7, 0), ×4, 41 cm⁻¹, 5.3 km/s, 4.4 ps, 3.8%; branch 3 at q = (0, 1/7, 0), ×2, 40 cm⁻¹, 5.5 km/s, 5.6 ps, 3.0%; branch 2 at q = (2/7, 1/7, 1/5), ×8, 42 cm⁻¹, 4.1 km/s, 3.2 ps, 2.6%; branch 2 at q = (1/7, 1/7, 1/5), ×8, 39 cm⁻¹, 3.2 km/s, 3.9 ps, 2.3%; branch 2 at q = (1/7, 1/7, 0), ×4, 22 cm⁻¹, 2.3 km/s, 13 ps, 2.2%; branch 1 at q = (1/7, 1/7, 1/5), ×8, 21 cm⁻¹, 2.0 km/s, 9.1 ps, 2.1%; branch 2 at q = (1/7, 0, 1/5), ×4, 19 cm⁻¹, 2.3 km/s, 11 ps, 1.9%. The modes nearest Γ also stand for the longer waves that the mesh misses, so their shares, and those of the lowest frequencies, depend on the mesh. The four-phonon rates are sampled at random, so the lifetime and share of a mode that is scattered mostly that way can be far off.", "It would be 47% higher without four-phonon scattering, the same with one isotope of each element, and the same by relaxation times. Tunnelling between modes gives 32% of it, or 0.36 W/(m K), which is left out of the shares of the heat above. Our own correction for the longest sound waves, which phono3py's mesh samples poorly, gives 9% of the conductivity. In grains of 100 nm, whose walls scatter every phonon, it is 1.01 W/(m K), or 92% as much. That includes 0.36 W/(m K) of tunnelling, which was calculated again with the walls' scattering added to the modes' widths. Of the heat in those grains, tunnelling aside, half is carried below 45 cm⁻¹ and nine tenths below 232, and the lowest three branches carry 61%. With tunnelling, the conductivity within such a grain is 0.56 W/(m K) along a, 1.49 along b and 0.98 along c. Tunnelling isn't calculated again for the mean values without four-phonon scattering and with one isotope of each element, but is held at 0.36 W/(m K).", "By the fitted force constants, the lowest optical mode at Γ is 40 cm⁻¹, moving the atoms mostly along b, with 46% of its kinetic energy on Tb, 36% on Se and 14% on O (13% on O2); and the lowest mode of the waves that double the cell, at q = (1/2, 0, 0), is 26 cm⁻¹, moving the atoms mostly along b, with 48% of its kinetic energy on Tb, 25% on Se, 14% on O (12% on O2) and 12% on Cl. Under 40 cm⁻¹ the fit can be off by tens of cm⁻¹, and can hide a weak instability. A mode can be low because its atoms are heavy, so these shares needn't show which atom is held most loosely.", "At 600 K its phonons are strongly damped. Heat then also shifts their frequencies, which is left out, and can change the value by a third or more. The 4f levels of Tb, which scatter phonons and hold heat in a real crystal, are left out.", "A separate calculation of its harmonic spectrum, by frozen waves, found no imaginary mode at its own wavevectors."]}, "run_times": {"this_property": ["Drawing of randomly displaced supercells: 2 s on 4 vCPUs (AMD EPYC).", "Our DFT code, r²SCAN single point, 62 runs: from 10 s (72 atoms, 4 k-points) to 43 s (120 atoms, 6 k-points) on 16 vCPUs (AMD EPYC), summing to 20 min.", "Our DFT code, r²SCAN DFPT permittivity and Born charges with their ground state (24 atoms, 24 k-points, 96-point k-mesh for the field's response in a reduced basis): 3.5 min on 16 vCPUs (AMD EPYC).", "phono3py and FourPhonon, phonon Boltzmann transport with three-phonon scattering and randomly sampled four-phonon processes, after a fit of force constants to given forces (24 atoms, 245 three-phonon q-points): 4.8 min on 16 vCPUs (AMD EPYC).", "Together these used 7.5 vCPU-hours."]}}